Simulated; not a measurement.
{"formula": "La5Al", "space_group": "Cmmm", "property": "electric field gradients and quadrupole couplings", "method": {"name": "r²SCAN", "program": "dft", "known_error": "In our tests on 74 crystals, 83 quadrupole couplings of various elements lay typically 10% from the measured ones, and within 25% four times in five, though small ones can be far off."}, "notes": ["The gradients are for atoms at rest. Vzz is the tensor's principal value of largest size. A coupling is the size of eQVzz/h, for the isotope's tabulated quadrupole moment Q (Stone, IAEA, INDC(NDS)-0833, 2021). A site's number counts its element's sites in the structure's order."], "caution": "Some of these results are doubtful; see the notes after them.", "structure": {"cell": {"a": 4.982, "b": 15.964, "c": 4.97}, "sites": [["La", "2a", 0, 0, 0], ["La", "4i", 0, 0.3481, 0], ["La", "4j", 0, 0.1654, 0.5], ["Al", "2c", 0.5, 0, 0.5]], "relaxed_in": "r²SCAN", "starting_structure": "a calculated one from the Alexandria database"}, "values": {"sites": {"La1": {"Vzz_1e21_V_per_m2": 17.8, "asymmetry": 0.49, "isotope": "139La", "quadrupole_coupling_size_MHz": 88.9, "highest_NQR_line_MHz": 18.6}, "La2": {"Vzz_1e21_V_per_m2": 12.0, "asymmetry": 0.74, "isotope": "139La", "quadrupole_coupling_size_MHz": 59.8, "highest_NQR_line_MHz": 12.1}, "La3": {"Vzz_1e21_V_per_m2": -5.64, "asymmetry": 0.56, "isotope": "139La", "quadrupole_coupling_size_MHz": 28.1, "highest_NQR_line_MHz": 5.83}, "Al": {"Vzz_1e21_V_per_m2": -0.8, "asymmetry": 0.39, "Vzz_axis": "along c", "isotope": "27Al", "quadrupole_coupling_size_MHz": 2.83, "highest_NQR_line_MHz": 0.824}}}, "ground_state": {"method": "r²SCAN", "program": "dft", "energy_above_hull_meV_per_atom": 62, "magnetic_order": "none"}, "notes_on_the_results": {"notes": ["By Löwdin's projections, Al's p orbital along the axis of Vzz holds 0.77 electrons, and the two across it 0.73 each on average. These counts move charge from anions to cations, so they compare only between sites with like neighbours, and to about 0.03 electron. In our tests an imbalance of under 0.2 electron followed the gradient poorly.", "At La1, La2 and La3, a coarser mesh of k-points may change the gradient by up to a quarter, or by 0.04 × 10²¹ V/m² where it is small.", "The remaining notes are on the crystal's structure and ground state.", "Another structure of this formula, one from Alexandria in space group Cm, lies 10 meV per atom below the crystal."]}, "run_times": {"this_property": ["r²SCAN single point with electric field gradients, 2 runs (6 atoms): 9 s (972 k-points) and 14 s (2,080 k-points) on 16 vCPUs (AMD EPYC).", "r²SCAN single point (6 atoms, 480 k-points): 14 s on 4 vCPUs (AMD EPYC).", "Together these used 7.1 vCPU-minutes."]}}